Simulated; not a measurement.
{"formula": "TiFeCuAl", "space_group": "F-43m", "property": "plasma frequency and Fermi velocity", "method": {"name": "r²SCAN", "program": "The DFT code and BoltzTraP2 26.3.1", "known_error": "In our tests on 28 metals, its plasma frequencies missed the measured ones by 13% in the median and were mostly too high, most of all in the magnets Fe and FeSn, at 1.7 and 2.6 times the measured."}, "notes": ["BoltzTraP2 interpolated the bands from 189 irreducible k-points. The sums over the Fermi surface are at 300 K, without spin–orbit coupling, averaged over magnetic domains. The plasma frequency is Drude's, unscreened. All electrons are taken to have one mean free path λ, which isn't calculated. Correlations that make electrons heavier are left out.", "These are the figures of the magnetic order that is given, and can change much with that order.", "The remaining notes are on the crystal's structure and ground state.", "r²SCAN puts the magnetic metals Cr, Fe and Co too low in energy beside many of their compounds, so one that has been made can seem unstable, most of all where that element is among its competing phases.", "r²SCAN can give a metal moments that are too large, or that the real one lacks, and can choose the wrong order."], "caution": "The crystal's structure or ground state is in some doubt; see the notes after the results.", "values": {"plasma_frequency_eV": 3.88, "rms_fermi_velocity_1e5_m_per_s": 3.51, "resistivity_times_mean_free_path_1e-16_ohm_m2": 12.4}, "structure": {"cell": {"a": 5.948}, "sites": [["Ti", "4a", 0, 0, 0], ["Fe", "4c", 0.25, 0.25, 0.25], ["Cu", "4d", 0.75, 0.75, 0.75], ["Al", "4b", 0.5, 0.5, 0.5]], "relaxed_in": "r²SCAN", "starting_structure": "a calculated one from the Open Quantum Materials Database"}, "ground_state": {"method": "r²SCAN", "program": "dft", "energy_above_hull_meV_per_atom": 31, "magnetic_order": "antiferromagnetic"}, "notes_on_the_results": {"notes": ["On their own k-mesh, these sums have 0.62 states per eV and atom at the Fermi level.", "The remaining notes are on the crystal's structure and ground state.", "In its magnetic order, a distortion strains the crystal by up to 0.3%, which is averaged out in the structure that is given."]}, "run_times": {"this_property": ["r²SCAN single point with band energies, 3 runs (8 atoms, 810 k-points, spin-polarised): from 17 s (bands at 84 k-points) to 44 s (bands at 320 k-points) on 16 vCPUs (Intel Xeon), summing to 91 s.", "BoltzTraP2, band interpolation and Boltzmann transport, 2 runs (8 atoms, 8 bands): 6 s (84 irreducible k-points) and 6 s (189 irreducible k-points) on 4 vCPUs (Intel Xeon).", "Together these used 25 vCPU-minutes."]}}